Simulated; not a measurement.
{"formula": "FeSb", "space_group": "P6_3/mmc", "property": "plasma frequency and Fermi velocity", "method": {"name": "r²SCAN", "program": "The DFT code and BoltzTraP2 26.3.1", "known_error": "In our tests on 28 metals, its plasma frequencies missed the measured ones by 13% in the median and were mostly too high, most of all in the magnets Fe and FeSn, at 1.7 and 2.6 times the measured."}, "notes": ["BoltzTraP2 interpolated the bands from 840 irreducible k-points. The sums over the Fermi surface are at 300 K, without spin–orbit coupling, averaged over magnetic domains. The plasma frequency is Drude's, unscreened. All electrons are taken to have one mean free path λ, which isn't calculated. Correlations that make electrons heavier are left out.", "These are the figures of the magnetic order that is given, and can change much with that order.", "The remaining notes are on the crystal's structure and ground state.", "r²SCAN puts the magnetic metals Cr, Fe and Co too low in energy beside many of their compounds, so one that has been made can seem unstable, most of all where that element is among its competing phases.", "r²SCAN can give a metal moments that are too large, or that the real one lacks, and can choose the wrong order."], "caution": "The crystal's structure or ground state is in some doubt; see the notes after the results.", "structure": {"cell": {"a": 4.087, "c": 5.107}, "sites": [["Fe", "2a", 0, 0, 0], ["Sb", "2c", "1/3", "2/3", 0.25]], "relaxed_in": "r²SCAN", "starting_structure": "a calculated one from the Materials Project"}, "values": {"plasma_frequency_eV": 2.36, "rms_fermi_velocity_1e5_m_per_s": 2.77, "resistivity_times_mean_free_path_1e-16_ohm_m2": 26.8, "lowest_plasma_frequency_eV": 2.16, "highest_plasma_frequency_eV": 2.45, "resistivity_times_mean_free_path_along_best_axis_1e-16_ohm_m2": 25.2, "resistivity_times_mean_free_path_along_worst_axis_1e-16_ohm_m2": 30.6}, "ground_state": {"method": "r²SCAN", "program": "dft", "energy_above_hull_meV_per_atom": 90, "magnetic_order": "antiferromagnetic"}, "notes_on_the_results": {"notes": ["The plasma frequency is 2.45 eV in the ab plane and 2.16 along c, with a root mean square of 2.36.", "The resistivity times λ is 25.2 × 10⁻¹⁶ Ω m² in the ab plane and 30.6 along c, with a harmonic mean of 26.8.", "The remaining notes are on the crystal's structure and ground state.", "In its magnetic order, a distortion strains the crystal by up to 1.1% and shifts atoms by up to 0.04 Å, which is averaged out in the structure that is given."]}, "run_times": {"this_property": ["r²SCAN single point with band energies, 8 runs (16 atoms, 832 k-points, spin-polarised): from 55 s (bands at 132 k-points) to 91 s (bands at 320 k-points) on 16 vCPUs (AMD EPYC), summing to 10 min.", "BoltzTraP2, band interpolation and Boltzmann transport, 4 runs (16 atoms): from 3 s (18 bands, 60 irreducible k-points) to 8 s (20 bands, 840 irreducible k-points) on 4 vCPUs (AMD EPYC), summing to 19 s.", "Together these used 2.8 vCPU-hours."]}}